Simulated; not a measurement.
{"formula": "Ca2P", "space_group": "Fm-3m", "property": "relaxed structure and formation energy", "method": {"name": "r²SCAN+rVV10", "program": "dft"}, "notes": ["A learned potential took the relaxation's first steps, and DFT finished it. No distortion of lower symmetry was looked for, except any that an order of spins or orbitals brings, so the crystal may be unstable against one.", "The hull is built from a list of measured and predicted phases of these elements, in the same method. Most of those were relaxed by a learned potential and then loosely by DFT, which in a few left the potential's cell as it was.", "The states at the Fermi level are averaged over about 0.1 eV.", "The formation energy is relative to fcc Ca and black P (measured enthalpies usually start from red P or else from white P, which lies higher)."], "structure": {"cell": {"a": 6.789}, "sites": [["Ca", "8c", 0.25, 0.25, 0.25], ["P", "4a", 0, 0, 0]], "relaxed_in": "r²SCAN+rVV10", "before_relaxation": {"source": "a calculated one from the Alexandria database", "space_group": "Fm-3m", "cell": {"a": 6.827}, "sites": [["Ca", "8c", 0.25, 0.25, 0.25], ["P", "4a", 0, 0, 0]]}}, "values": {"formation_energy_eV_per_atom": -1.082, "energy_above_hull_meV_per_atom": 56, "cohesive_energy_eV_per_atom": 3.74, "band_gap_eV": 0.0, "states_at_fermi_level_per_eV_per_atom": 0.37, "unenhanced_sommerfeld_coefficient_mJ_per_K2_per_mol_of_atoms": 0.87, "density_g_per_cm3": 2.36, "volume_Å3_per_atom": 26.07, "magnetic_order": "none", "dimensions_of_bonding": 3, "is_polar": false, "nearest_neighbours_Å": {"Ca–P": 2.94}, "neighbours": {"Ca": "4 P at 2.94 Å [CaP₄ tetrahedron]", "P": "8 Ca at 2.94 Å [PCa₈ cube]"}, "shortest_distances_of_other_pairs_Å": {"Ca–Ca": 3.39}, "lowest_mixture_of_other_formulas": [{"formula": "Ca5P3", "space_group": "P6_3/mcm", "share_of_atoms": 0.889, "formation_energy_eV_per_atom": -1.28, "structure_is_by_analogy": true}, {"formula": "Ca", "share_of_atoms": 0.111}], "energy_above_that_mixture_meV_per_atom": 56}, "notes_on_the_results": {"notes": ["Through its 4 P, Ca shares edges with 6 Ca, and corners with 16 Ca (Ca–P–Ca 109 to 180°).", "Another structure of this formula, one built by analogy with a form of Ca₂As, in space group I4/mmm, lies 15 meV per atom above the crystal.", "No moments survive from a start with parallel spins. The first, coarse run had moments, which died in the relaxation."], "on_the_method": {"known_error": "On compounds with a large volume per atom in our tests, it missed measured formation enthalpies by 0.06 eV per atom and volumes by 1.7% on average. Its competing phases and elements may have used any of our builds. Put on one zero, their energies agreed within 0.13 meV per atom in nine of ten, but about one magnetic run in fifty ended in another state."}}, "run_times": {"relaxation_and_ground_state": ["The learned potential PET-MAD, first guess at the structure, which DFT may not use (3 atoms): 24 s on 4 vCPUs (Intel Xeon).", "r²SCAN+rVV10 single point, 3 runs (3 atoms): from 4 s (432 k-points, light settings) to 5 s (432 k-points, spin-polarised, light settings) on 4 vCPUs (AMD EPYC), summing to 14 s.", "r²SCAN+rVV10 relaxation, 3 runs (3 atoms, 4 steps): from 7 s (8×8×8 k-mesh, spin-polarised) to 9 s (14×14×14 k-mesh) on 4 vCPUs (AMD EPYC), summing to 24 s.", "r²SCAN+rVV10 single point with band energies (3 atoms, 8×8×8 k-mesh, bands at 108 k-points): 6 s on 4 vCPUs (AMD EPYC).", "Together these used 4.5 vCPU-minutes."]}}